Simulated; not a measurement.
{"film": "Ni2Al3", "face": "Ni₂Al₃(10-11)", "precursor": "NiCl2", "co_reactants": ["Al(CH3)2Cl", "H2"], "about": "A calculated cycle of thermal atomic layer deposition (ALD), in growth on one face of the film itself, so it says nothing of nucleation on another material. Its values are calculated, and use a measurement only where they say so. The precursor and the process may never have been tried, and volatility wasn't calculated. * marks an adsorbed species, (g) a gas and (s) a solid. Formulas show which atoms are joined, and no multiple bonds.", "caveat": "In rev-vdW-DF2's tests of this slab with Cl, CO and an adatom, a finer k-mesh than the energies' moved an energy of adsorption by up to 0.01 eV (0.9%), a wider cell (where the site was the same) by 0.01 eV (0.9%), and more held layers by 0.04 eV (2.9%), where the percentages are of those energies' mean size.", "series": ["Thermal ALD on Ni₂Al₃(10-11) with Al(CH3)2Cl and then H2, in which the metal's precursor changes", "Thermal ALD on Ni₂Al₃(10-11) from NiCl2, in which the co-reactant changes", "Thermal ALD from NiCl2 and Al(CH3)2Cl and then H2, in which the film or its face changes"], "conditions": "NiCl2 at 10 Pa for 2 s, then Al(CH3)2Cl at 100 Pa for 10 s, then H2 at 100 Pa for 10 s, each followed by 5 s in vacuum. Single NiCl2 units are in equilibrium with larger molecules, which are taken to land as such units with no barrier. Single Al(CH3)2Cl units are in equilibrium with larger molecules, which are taken to land as such units with no barrier.", "method": {"slab": "The slab was cut from the crystal at rev-vdW-DF2's lattice (a = 4.023, c = 4.895 Å), and is 8.5 Å thick, with its lowest 56% of atoms held and Al outermost. In rev-vdW-DF2 it had the lowest surface energy of 27 endings of 9 low-index faces that aren't polar, each in its smallest cell, at chemical potentials midway between those of the film's equilibria with its two neighbouring solids.", "dft": "Plane-wave PAW DFT in our DFT code. Each adsorbed fragment and each step was calculated alone on a slab about 11 to 14 Å wide. Learned potentials proposed poses and paths, and rev-vdW-DF2 gave the structures and the adsorbates' harmonic vibrations. r²SCAN+rVV10, optB88-vdW and RPBE are single points on those. optB88-vdW is close kin to rev-vdW-DF2, so their agreement shows little. RPBE has no dispersion, and can leave a molecule unbound on those structures, which acts as a false barrier to its landing, so its kinetics means little for bulky precursors.", "network": "The steps were listed by rule: the loss of each ligand, the scissions of small fragments, chosen transfers of H and of ligands, and the ways to volatile products. A step outside that list may be faster. A metal complex or silane that any of our cycles doses is taken only in the pose in which it lands, even where a step makes it on the face. Some have a form that is lower by 0.2 to about 2 eV, so such a step can be far too slow. No step here joins C* to C2*, which can matter. The co-reactant by itself runs on all this cycle's steps, which depend on the precursor's ligands, so its own deposit, and whether growth counts as self-limited, can differ greatly between cycles on one face.", "rates": "Harmonic transition-state theory, on the adsorbates' own modes less a saddle's lowest, with those under 50 cm⁻¹ raised to that, and ideal gases with their full entropy. There's no tunnelling, and equivalent paths count once. Diffusion and a molecule's landing in its adsorbed state are assumed to have no barrier. An atom joins or leaves a solid, with no barrier, as a bare adatom. On a flat face a lone one usually lies well above the solid, so the last ligand may leave more easily at a real step or island. A metal atom can also do so with one of the face's O, as at a kink, and in a further run with one halogen. Either can give etching, which may or may not be real. Where DFT's layers of a compound film's own elements, or of Al or Zn, gather into islands, atoms also pass straight between those and the solids, which can speed etching as well as growth, though a step's values are a lone adatom's. Other atoms first have to leave theirs.", "simulation": "Our own mean-field rate equations, with 15 sites a nm² and nothing fitted to measurements, ran from the clean face for up to 100 cycles. Residues can go on building up for thousands, so even a growth that isn't marked as still changing may later fall, or stop. By-products never return, one with a metal, Si or B but no C or H leaves no faster than its vapour pressure in that functional allows (where it isn't also a reactant, and the calculated solids and 100 Pa of O2 can make it up; RPBE's is often many powers of ten above the others', and can give false etching), and the face keeps its structure. In a cycle, residues stay on top and block the face, and a solid that their chemical potentials favour is only noted. The precursor was also run by itself, on the steps that all its cycles on this face share, and once more with its metal's carbides, nitrides, oxides and phosphides free to grow and one atomic layer of the film within reach. Any carbon of its own can also become graphite, with no barrier, in a third such run, and in no other. In those three its own O, and its N except on a nitride, are crowded as its other fragments are. No other solid has a surface of its own, so the model can miss the growth of an oxide that ends a real window. The cycles ended sooner only where they repeated exactly, or were very slow to integrate. Any others are marked as still changing if their deposit varied by over 5% plus 0.005 atoms a nm² in the last 30, unless they swing. A swing's mean can depend on the time steps. The metal and each calculated compound of the film's two elements can grow, with no barrier to nucleation or to mixing, though a bare metal atom reaches a compound only through its pure solid, and one atomic layer of the earlier film can react in each cycle, or in the whole of a reactant's run by itself. Many windows rest on that depth. Bare foreign adatoms that are under 1e-20 a site name no solid, unless the face also holds islands of them, or bare carbon chains.", "crowding": "A fragment's binding weakens as in DFT's layers of it, or of one with the same two or more atoms other than H, and steeply beyond the densest, which a small cell can make too sharp for a large ligand. Any other, and NH3, is raised by the layer's spreading pressure times its van der Waals footprint, and if it's volatile by at most its binding. Any attraction in DFT's layers is left out, unless single atoms gather into islands. A gas with a calculated vapour pressure counts as volatile above 1e-4 Pa, a sharp switch that can itself start or stop the growth. Only this cycle's own layers lend their curves, so another cycle on this face may crowd the same fragment differently. A molecule that may lie on top of the layer takes almost no room, so one that evaporates slowly can pile up past a layer. A metal complex's saddle is raised as its reactants are, and any other by the mean of its two sides. There are no hydrogen bonds between unlike species, so NH3 and H2O are hindered too much. In 5678 of our rev-vdW-DF2 calculations of a fragment or a saddle in a layer of another, made after this rule was chosen, the mean rise was 0.52 eV, and 0.80 eV by this rule, whose mean error was 0.50 eV (77% of the rises' mean size). 40% of those layers were of O, CO, Cl or F, and 75% on pure metals. A full layer can jam, since a step's products need their whole size in it, which can give a false lack of growth. Growth can be very sensitive to those sizes: making one residue 7% smaller cut one cycle's a hundredfold, and giving fragments that differ only in H their own sizes, in place of one, moved some onsets by over 200 K, in several functionals alike. The model also assumes that H crowds only H, that bare metal atoms crowd only each other, that a co-reactant's own O, N, halogen, Si, B, Al or Zn species crowd only each other (but for O beside a halide or oxide precursor), and that all the rest crowd each other. In DFT's layers those groups do crowd each other. The assumption stands in for a real layer's defects and for reactions on top of it, so the groups' amounts can add up to more than a real face holds. One further run has a single group."}, "checks_against_measurements": ["This model missed our pass mark against published processes (70% of each outcome right, and temperatures within 50 K, better than guessing their median and 75% in order). So did an earlier version, whose cases guided its changes. It ran at its own doses, on flat faces, and is fitted to no case, but wasn't built blind to any. Growth counted, self-limited or not, at any temperature that the paper tried, unless one foreign solid stayed favoured. The figures are rev-vdW-DF2's. Its new cases are too few for a pass. Of 6 processes that grew the metal, it grew it in 3, but all of those are just old cases with one more dose. In 6 that grew an oxide or a nitride, it grew no metal, but nothing else either. For 7 precursors, its temperatures of decomposition were a mean 219 K from the published ones (42% of the absolute temperature; +162 K with its sign), or 120 K (23%; +40 K) if their carbon can become graphite, against 85 K for guessing their median. Many of the published ones are only upper bounds, and one is disputed. On the old cases, which are no test of the changes, it grew the metal in 19 of the 24 that did (RPBE in 4, and rev-vdW-DF2 in 2 if every adsorbate crowds every other), and wrongly in 3 of the 11 that didn't. It was off by 78 K (16%; +58 K) in 18 lowest reported temperatures of growth, against 47 K for guessing, and by 267 K (50%; +255 K) in 8 of decomposition, or 126 K (24%; +37 K) with graphite, against 86 K. Temperatures outside 50 to 650 °C count as those ends, and without graphite 9 of the 15 precursors didn't decompose below 650 °C. Most of the processes that grew the metal burn the ligands of Ru, Rh or Ir, and none confirms the model's growth from a chloride, or of a silicide or an aluminide.", "The model also missed our pass mark on published processes for Co, Cu, Ni, Pt, W and four nitrides, with no silicide or aluminide among them. They were listed beforehand, but the model was then changed after runs on closely related cycles, and a few weren't calculated. In rev-vdW-DF2 it grew the metal in 13 of 15 that did (7 if every adsorbate crowds every other, and 4 in RPBE), though two of those were only a Cu precursor's own decomposition. The count stayed at 13 until more of nitrogen's steps were added, which made it 14, but that came after these results had been seen, so the gain is no test. It grew the metal in just 2 of 12 more that had been set aside as poorer tests. It grew a conducting nitride in 2 of 10 that did, and only from 450 °C. Of 28 that gave an oxide, another nitride or nothing, it wrongly grew the conductor in 11 (4 with that crowding), and nothing in 14. With O₂ or O₃ as the only co-reactant, all 12 processes of Co, Cu, Ni and W really gave oxides, but it gave the metal in 7. It was off by a mean 122 K (23% of the absolute temperature; +89 K with its sign) in 11 lowest reported temperatures of growth, most of all on the nitrides, against 79 K for guessing their median. In 11 temperatures of decomposition, many only bounds and none on Cu or Ni, it was off by 264 K (51%; +264 K), or 135 K (26%; +84 K) with graphite, against 66 K. Those figures count as 650 °C the 2 that didn't grow below that, and the 7 that didn't decompose (1 with graphite).", "Against the tabulated enthalpies of 26 whole reactions of 12 precursors (halides, carbonyls and RuO₄), for each molecule of precursor, the mean absolute error was 1.57 eV (47% of the mean size) in rev-vdW-DF2, 1.59 (47%) in r²SCAN+rVV10, 1.94 (57%) in optB88-vdW and 1.76 (52%) in RPBE. Every one was too far uphill in every method, so the methods' spread doesn't show this error. VASP repeated three of them in all but RPBE, and was a further 0.05 to 0.36 eV uphill (2% to 13% of the error). In rev-vdW-DF2, 93 differences between them of over 0.3 eV (5.1 on average) were 15% off, and 95% had the right sign. So rev-vdW-DF2 missed our pass mark (0.5 eV and 15%). For 3 that burn two precursors' ligands, the mean absolute error was 5.53 eV (8.9% of the mean size) in rev-vdW-DF2, 4.46 (7.1%) in r²SCAN+rVV10, 5.67 (9.1%) in optB88-vdW and 4.88 (7.8%) in RPBE. So rev-vdW-DF2 missed our pass mark (the same).", "Against 15 barriers of small molecules on Ru, Rh, Ir and NiAl, derived from measurements (three are those of functionals that match molecular beams, one of them RPBE), the mean absolute error was 0.41 eV (46% of the mean size) in rev-vdW-DF2, 0.50 (55%) in r²SCAN+rVV10, 0.35 (39%) in optB88-vdW and 0.16 (18%) in RPBE. On average rev-vdW-DF2 put the 7 from the gas 0.56 eV (77%) too low, the 5 splittings on the surface 0.29 eV (31%) too low and the 3 recombinations 0.28 eV (22%) too high. In rev-vdW-DF2, 29 differences between them of over 0.2 eV (0.87 on average) were 58% off, and 86% had the right sign. So rev-vdW-DF2 missed our pass mark (0.2 eV and 25%, with differences under 50% off and 85% right in sign). RPBE met it. Trends between faces are barely tested. No measured case had a halogen, a precursor or a large ligand, or was on Mo or a silicide.", "Against 9 binding energies of H, O and small molecules on Ru, Rh and Ir, derived from measurements, the mean absolute error was 0.33 eV (29% of the mean size) in rev-vdW-DF2, 0.49 (43%) in r²SCAN+rVV10, 0.33 (29%) in optB88-vdW and 0.29 (25%) in RPBE. In rev-vdW-DF2, all of them were too strong. RPBE's error is mostly that of NH₃ and two alkanes, which it binds too weakly or not at all. In rev-vdW-DF2, 7 differences between them of over 0.2 eV (0.61 on average) were 25% off, and 100% had the right sign. So rev-vdW-DF2 missed our pass mark (0.2 eV and 25%, with differences under 50% off and 85% right in sign). Trends between faces are barely tested. No measured case had a halogen, a precursor or a large ligand, or was on Mo or a compound."], "this_network": {"fragments": 45, "steps": {"with a saddle": 69, "with an estimated top": 2, "dropped, since a fragment of theirs falls apart by itself": 1}, "layers": 11}, "how_steps_are_given": "Each functional's list is the reaction energy and the barrier (electronic, in eV), and log10 of the rate constant per second at 200, 300 and 400 °C. All are for the bare face, and count from reactants that lie apart, so crowding changes them. A rate is the constant times each reactant's coverage, and a landing's is for one site at its dose's pressure. The bonds and the prefactor are rev-vdW-DF2's, and the prefactor goes with the electronic barrier at 300 °C. The lists of fastest steps rank only scissions, chosen transfers and desorption, and not additions or most other reverse steps, which may be faster.", "cycle": {"simulation": "rev-vdW-DF2's at 225 °C", "outcome": "self-limited growth, off the film's composition, with solid C favoured", "its last cycle's balance for each Ni atom, to two figures, without traces but with side reactions, which an endless supply of gas can make huge": "77 [Al(CH3)2Cl]2(g) + 1500 Al(CH3)2Cl(g) + 0.44 [NiCl2]2(g) + 0.11 NiCl2(g) → 0.24 Ni3Al(s) + 0.27 Ni(s) + 830 Al(CH3)3(g) + 840 Al(CH3)Cl2(g) + 0.99 C2H4(g) + 0.95 H2(g) + 0.66 CH3(g) + 0.091 CH4(g)", "route": "One closed route along that cycle's net flows, for one unit of Ni3Al. Others run beside it, so its net reaction needn't be the balance. On balance this route takes up no H2.", "net": {"reaction": "4 [Al(CH3)2Cl]2(g) + 3/2 [NiCl2]2(g) → Ni3Al(s) + 7 Al(CH3)Cl2(g) + 9 CH3(g)", "electronic energy, and free energy at 200, 300 and 400 °C with each gas at 1 bar, in eV": {"rev-vdW-DF2": [10.97, 2.69, 1.2, -0.28], "r²SCAN+rVV10": [11.0, 2.72, 1.23, -0.25], "optB88-vdW": [11.14, 2.86, 1.37, -0.11], "RPBE": [9.58, 1.3, -0.19, -1.67]}, "agreement": "The functionals disagree on the sign at 300 °C, where they differ by up to 1.56 eV, or 156% of its mean size.", "by_other_methods": {"about": "Enthalpy at 298 K, partly from measurement. The gases and the solid's free atoms are in each method, in Gaussians, with rev-vdW-DF2's vibrations. The atoms condense by their elements' measured enthalpies of sublimation (CRC Handbook, 2000), and a compound forms from its elements in rev-vdW-DF2. It has no spin–orbit coupling, whose lowering of a heavy atom would put deposition further downhill. No rate or simulation uses it. Against the tabulated enthalpies of 12 reductions of gaseous halides and oxides by H₂, the mean absolute error was 0.46 eV (20% of the mean size) in ωB97M-V, 0.55 (23%) in ωB97M(2) and 0.35 (15%) in CCSD(T). So ωB97M-V missed our pass mark (0.5 eV and 15%). On the 26 reactions by which the slabs' methods were checked, the mean absolute error was 0.72 eV (21% of the mean size) in ωB97M-V, 0.85 (25%) in ωB97M(2) and 0.32 (9.4%) in CCSD(T). On the 3 that burn ligands, the mean absolute error was 1.68 eV (2.7% of the mean size) in ωB97M-V, 1.68 (2.7%) in ωB97M(2) and 0.32 (2.1%) in CCSD(T) (on the 1 that gave a value). No scored case had Rh or Ir. The double hybrid ωB97M(2) can break down on Ni and Co complexes: it gives 4.0 eV for Ni(CO)4 → Ni + 4 CO, over twice CCSD(T)'s 1.9. No scored case had Co.", "enthalpy_at_25_°C_eV": {"ωB97M-V": 11.66, "ωB97M(2)": 12.18}}}, "doses": [{"dose": "NiCl2", "sum": "3/2 [NiCl2]2(g) → 3 NiCl2*", "steps": [{"step": "[NiCl2]2(g) → 2 NiCl2*", "times": "3/2", "rev-vdW-DF2": [-9.94, 0.0, 3.5, 2.4, 1.1], "r²SCAN+rVV10": [0.0], "optB88-vdW": [-10.05, 0.0, 3.4, 2.2, 0.9], "RPBE": [-8.45, 0.0, 0.0, -1.1, -2.0]}]}, {"dose": "Al(CH3)2Cl", "sum": "4 [Al(CH3)2Cl]2(g) + 3 NiCl2* → Ni3Al(s) + 7 Al(CH3)Cl2(g) + 9 CH3(g)", "steps": [{"step": "[Al(CH3)2Cl]2(g) → 2 Al(CH3)2Cl*", "times": "4", "rev-vdW-DF2": [-2.13, 0.0, 4.4, 2.6, 1.0], "r²SCAN+rVV10": [-2.23, 0.0, 4.7, 3.8, 2.2], "optB88-vdW": [-2.18, 0.0, 4.5, 3.0], "RPBE": [-0.93, 0.0, 1.1, -0.5, -1.6]}, {"step": "Al(CH3)2Cl* → Al(CH3)Cl* + CH3*", "rev-vdW-DF2": [-0.25, 10.4, 10.8, 11.1], "r²SCAN+rVV10": [-0.2, 0.25, 10.3, 10.7, 11.0], "optB88-vdW": [-0.27, 10.5, 10.9, 11.2], "RPBE": [-0.36, 0.26, 10.1, 10.6, 10.9], "bonds_at_the_saddle": "Al–C 2.73 Å", "log10_prefactor": 12.9}, {"step": "Al(CH3)Cl* → Al(CH3)* + Cl*", "rev-vdW-DF2": [-0.47, 0.03, 12.2, 12.3, 12.3], "r²SCAN+rVV10": [-0.56, 0.0, 12.6, 12.6, 12.6], "optB88-vdW": [-0.46, 0.04, 12.1, 12.1, 12.2], "RPBE": [-0.53, 0.02, 12.2, 12.3, 12.3], "bonds_at_the_saddle": "Al–Cl 2.71 Å", "log10_prefactor": 12.5}, {"step": "NiCl2* → NiCl* + Cl*", "times": "3", "rev-vdW-DF2": [-0.26, 0.12, 11.2, 11.5, 11.6], "r²SCAN+rVV10": [-0.16, 0.2, 10.4, 10.8, 11.0], "optB88-vdW": [-0.26, 0.1, 11.4, 11.6, 11.7], "RPBE": [-0.29, 0.12, 11.3, 11.5, 11.6], "bonds_at_the_saddle": "Ni–Cl 2.96 Å", "log10_prefactor": 12.5}, {"step": "Al(CH3)* → Al* + CH3*", "rev-vdW-DF2": [-0.22, 0.72, 4.6, 5.9, 6.8], "r²SCAN+rVV10": [-0.18, 0.81, 5.1, 6.1], "optB88-vdW": [-0.22, 0.76, 4.2, 5.5, 6.5], "RPBE": [-0.11, 0.93, 2.4, 4.0, 5.2], "bonds_at_the_saddle": "Al–C 2.46 Å", "log10_prefactor": 12.2}, {"step": "NiCl* → Ni* + Cl*", "times": "3", "rev-vdW-DF2": [0.13, 0.33, 9.1, 9.7, 10.1], "r²SCAN+rVV10": [0.29, 0.45, 7.8, 8.6, 9.2], "optB88-vdW": [0.11, 0.31, 9.3, 9.8, 10.3], "RPBE": [0.12, 0.35, 8.9, 9.5, 10.0], "bonds_at_the_saddle": "Ni–Cl 3.02 Å", "log10_prefactor": 12.6}, {"step": "Al(CH3)2Cl* + Cl* → Al(CH3)2Cl2*", "times": "7", "rev-vdW-DF2": [0.33, 0.43, 8.3, 9.1, 9.7], "r²SCAN+rVV10": [0.33, 0.44, 8.2, 9.1], "optB88-vdW": [0.27, 0.43, 8.3, 9.1, 9.7], "RPBE": [0.25, 0.52, 7.4, 8.4, 9.1], "bonds_at_the_saddle": "Al–Cl 3.06 Å", "log10_prefactor": 12.9}, {"step": "Al(CH3)2Cl2* → Al(CH3)Cl2* + CH3*", "times": "7", "rev-vdW-DF2": [-0.76, 0.38, 7.6, 8.3, 8.7], "r²SCAN+rVV10": [-0.74, 0.39, 7.5, 8.2, 8.6], "optB88-vdW": [-0.76, 0.44, 6.9, 7.7, 8.3], "RPBE": [-0.71, 0.63, 4.9, 6.1, 6.9], "bonds_at_the_saddle": "Al–C 2.77 Å", "log10_prefactor": 11.6}, {"step": "Al(CH3)Cl2* → Al(CH3)Cl2(g)", "times": "7", "rev-vdW-DF2": [2.36, 2.36, -7.4, -3.2, -0.2], "r²SCAN+rVV10": [2.47, 2.47, -8.5, -4.1, -1.0], "optB88-vdW": [2.45, 2.45, -8.3, -3.9, -0.9], "RPBE": [1.61, 1.61, 0.7, 3.5, 5.4], "log10_prefactor": 17.6}, {"step": "CH3* → CH3(g)", "times": "9", "rev-vdW-DF2": [2.63, 2.63, -11.2, -6.5, -3.3], "r²SCAN+rVV10": [2.53, 2.53, -10.2, -5.7, -2.6], "optB88-vdW": [2.64, 2.64, -11.3, -6.7, -3.4], "RPBE": [2.27, 2.27, -7.3, -3.3, -0.6], "log10_prefactor": 16.6}, {"step": "Ni* → Ni(s)", "times": "3", "reaction_energy_eV": {"rev-vdW-DF2": 0.06, "r²SCAN+rVV10": -0.2, "optB88-vdW": 0.13, "RPBE": 0.2}}, {"step": "3 Ni(s) + Al* → Ni3Al(s)", "reaction_energy_eV": {"rev-vdW-DF2": -1.67, "r²SCAN+rVV10": -1.68, "optB88-vdW": -1.59, "RPBE": -1.57}}]}]}, "competing_reactions": {"fastest_steps_of_each_reactant_and_ligand": {"NiCl2*": [{"step": "NiCl2* → NiCl* + Cl*", "values": "as above"}, {"step": "Al(CH3)2* + NiCl2* → Al(CH3)2Cl* + NiCl*", "note": "Its top is the highest of several saddles.", "rev-vdW-DF2": [-0.18, 0.11, 10.7, 10.9, 11.0], "r²SCAN+rVV10": [-0.01, 0.22, 9.5, 9.9, 10.2], "optB88-vdW": [-0.24, 0.08, 11.0, 11.1, 11.2], "RPBE": [-0.15, 0.32, 8.5, 9.0, 9.5], "bonds_at_the_saddle": "Ni–Cl 3.22 Å, Al–Cl 2.40 Å", "log10_prefactor": 11.8}, {"step": "NiCl2* + Al* → AlCl* + NiCl*", "note": "Its top is the highest of several saddles.", "rev-vdW-DF2": [0.08, 0.78, 4.4, 5.8, 6.9], "r²SCAN+rVV10": [0.18, 0.93, 2.8, 4.5, 5.8], "optB88-vdW": [0.07, 0.77, 4.5, 5.9, 6.9], "RPBE": [-0.17, 0.84, 3.7, 5.3, 6.4], "bonds_at_the_saddle": "Ni–Cl 2.16 Å, Cl–Al 3.46 Å", "log10_prefactor": 12.7}, {"step": "NiCl2* → NiCl2(g)", "rev-vdW-DF2": [5.51, 5.51, -41.1, -31.1, -24.0], "r²SCAN+rVV10": [5.36, 5.36, -39.6, -29.8, -22.9], "optB88-vdW": [5.55, 5.55, -41.6, -31.4, -24.3], "RPBE": [4.56, 4.56, -31.0, -22.7, -16.9], "log10_prefactor": 17.4}], "Al(CH3)2Cl*": [{"step": "Al(CH3)2Cl* → Al(CH3)Cl* + CH3*", "values": "as above"}, {"step": "Al(CH3)2Cl* → Al(CH3)2* + Cl*", "rev-vdW-DF2": [-0.07, 0.26, 10.1, 10.5, 10.9], "r²SCAN+rVV10": [-0.16, 0.26, 10.1, 10.5, 10.9], "optB88-vdW": [-0.02, 0.28, 9.8, 10.3, 10.7], "RPBE": [-0.14, 0.25, 10.1, 10.6, 10.9], "bonds_at_the_saddle": "Al–Cl 3.00 Å", "log10_prefactor": 12.8}, {"step": "Al(CH3)2Cl* + NiCl2* → Al(CH3)2Cl2* + NiCl*", "rev-vdW-DF2": [0.07, 3.7, 5.3, 6.5], "r²SCAN+rVV10": [0.16, 1.02, 2.0, 3.9, 5.2], "optB88-vdW": [0.01, 0.86, 3.7, 5.3, 6.4], "RPBE": [-0.04, 1.05, 1.6, 5.0], "bonds_at_the_saddle": "Ni–Cl 3.07 Å, Al–Cl 3.38 Å", "log10_prefactor": 12.8}, {"step": "Al(CH3)2Cl* → Al(CH3)2Cl(g)", "rev-vdW-DF2": [1.71, 1.71, 0.4, 3.4, 5.5], "r²SCAN+rVV10": [1.84, 1.84, -1.0, 2.3, 4.5], "optB88-vdW": [1.76, 1.76, -0.1, 3.0, 5.1], "RPBE": [0.93, 0.93, 8.6, 10.2, 11.3], "log10_prefactor": 18.4}], "H2*": [{"step": "H2* → H2(g)", "rev-vdW-DF2": [0.05, 0.05, 11.5, 11.4, 11.3], "r²SCAN+rVV10": [0.05, 0.05, 11.5, 11.4, 11.3], "optB88-vdW": [0.06, 0.06, 11.3, 11.3, 11.2], "RPBE": [-0.01, 0.0, 12.1, 11.9, 11.8], "log10_prefactor": 11.8}, {"step": "H2* → 2 H*", "rev-vdW-DF2": [-0.8, 0.24, 8.2, 8.4, 8.6], "r²SCAN+rVV10": [-0.92, 0.27, 7.9, 8.2, 8.4], "optB88-vdW": [-0.87, 0.26, 8.0, 8.3, 8.5], "RPBE": [-0.73, 0.32, 7.3, 7.7, 8.0], "bonds_at_the_saddle": "H–H 0.92 Å", "log10_prefactor": 10.6}, {"step": "H2* + Cl* → HCl* + H*", "rev-vdW-DF2": [1.42, 1.42, -4.8, -2.3, -0.6], "r²SCAN+rVV10": [1.46, 1.46, -5.1, -2.6, -0.8], "optB88-vdW": [1.46, 1.46, -5.2, -1.0], "RPBE": [1.41, 1.42, -5.1, -2.6, -0.9], "bonds_at_the_saddle": "H–H 1.30 Å, H–Cl 1.41 Å", "log10_prefactor": 10.2}], "CH3*": [{"step": "CH3* → CH2* + H*", "rev-vdW-DF2": [-0.02, 1.44, -1.7, 0.7, 2.4], "r²SCAN+rVV10": [0.0, 1.56, -2.9, -0.3, 1.5], "optB88-vdW": [-0.07, 1.49, -2.2, 0.3, 2.1], "RPBE": [0.02, 1.5, -2.4, 0.2, 1.9], "bonds_at_the_saddle": "C–H 1.63 Å", "log10_prefactor": 13.4}, {"step": "CH3* → CH3(g)", "values": "as above"}]}, "the_precursor_alone": {"about": "One dose and purge of the precursor on the clean face at 400 °C, in rev-vdW-DF2's simulation.", "gases_given_off_less_taken_up_per_nm2": {"NiCl2(g)": -31, "Cl2(g)": 16, "AlCl3(g)": 5.8, "[NiCl2]2(g)": -0.11}, "left_on_each_nm2": {"Ni*": 12, "NiCl2*": 3.7, "AlCl3*": 1.8, "Cl*": 0.48}, "doubt": "For its gases to leave at 400 °C, the model's crowding has to weaken their binding: Cl2's by at least 3.7 eV. On a real face they may stay, or react in another way.", "one_of_its_routes": "NiCl2(g) → Ni(s) + Cl2(g)", "steps": [{"step": "NiCl2(g) → NiCl2*", "rev-vdW-DF2": [-5.51, 0.0, 3.4, 3.8, 3.8], "r²SCAN+rVV10": [-5.36, 0.0, 3.2, 3.8, 3.8], "optB88-vdW": [-5.55, 0.0, 3.5, 3.8, 3.8], "RPBE": [-4.56, 0.0, 3.9, 3.8, 3.8]}, {"step": "NiCl2* → NiCl* + Cl*", "values": "as above"}, {"step": "NiCl* → Ni* + Cl*", "values": "as above"}, {"step": "2 Cl* → Cl2(g)", "note": "No minimum was found for Cl2*, whose pieces stand for it.", "rev-vdW-DF2": [5.87, 5.87, -46.6, -35.9, -28.3], "r²SCAN+rVV10": [6.28, 6.28, -51.1, -39.5, -31.5], "optB88-vdW": [5.97, 5.97, -47.7, -36.8, -29.1], "RPBE": [5.38, 5.38, -41.5, -31.6, -24.7], "log10_prefactor": 15.7}, {"step": "Ni* → Ni(s)", "values": "as above"}]}, "by_thermodynamics": {"about": "Each reactant's most favourable overall reaction by itself or with the film, whatever its rate, among the calculated solids and this network's gases, by rev-vdW-DF2's free energy at 300 °C.", "NiCl2": {"reaction": "5/3 Ni2Al3(s) + NiCl2(g) → 2/3 AlCl3(s) + 13/3 NiAl(s)", "electronic energy, and free energy at 200, 300 and 400 °C with each gas at 1 bar, in eV": {"rev-vdW-DF2": [-4.76, -3.83, -3.65, -3.47], "r²SCAN+rVV10": [-4.65, -3.72, -3.53, -3.35], "optB88-vdW": [-4.7, -3.77, -3.58, -3.4], "RPBE": [-3.49, -2.56, -2.38, -2.2]}, "agreement": "The functionals agree on the sign at 300 °C, where they differ by up to 1.27 eV, or 39% of its mean size."}, "Al(CH3)2Cl": {"reaction": "Al(CH3)2Cl(g) → 1/6 Al4C3(s) + 1/3 AlCl3(s) + 3/2 CH4(g)", "electronic energy, and free energy at 200, 300 and 400 °C with each gas at 1 bar, in eV": {"rev-vdW-DF2": [-1.28, -1.12, -1.09, -1.06], "r²SCAN+rVV10": [-1.42, -1.27, -1.24, -1.2], "optB88-vdW": [-1.3, -1.15, -1.12, -1.08], "RPBE": [-0.7, -0.54, -0.51, -0.48]}, "agreement": "The functionals agree on the sign at 300 °C, where they differ by up to 0.73 eV, or 74% of its mean size."}, "H2": "none"}, "decomposition_in_the_gas": {"method": "Single points in Gaussian bases in our DFT code, on PBE0-D3(BJ) structures, for the single steps that a search with the learned potential OrbMol-v2 found likeliest. Saddles have transition-state theory's rates, and bonds that break without one a ceiling, from rejoining at every collision. The rates are for 10 Pa of the vapour in 100 Pa of N2, and are forward ones alone, so less is lost where the products rejoin. Surfaces, chains and routes of several steps aren't counted, and can be far faster. Against 5 measured rates of silanes' and aluminium alkyls' eliminations at high pressure, the rates were off by a mean factor of 18.1 in ωB97M-V, 19.8 in PBE0-D3(BJ) and 86.0 in r²SCAN-D4. As free-energy barriers, in ωB97M-V, 8 differences between them of over 0.2 eV (0.68 on average) were 29% off, and 100% had the right sign. So ωB97M-V missed our pass mark (tenfold, with differences under 50% off and 85% right in sign). No transition metal's rate was checked, nor the slowing at low pressure. These rates aren't in the simulation.", "NiCl2": {"fastest_at_400_°C": "NiCl2 → NiCl + Cl", "doubts": ["These are the rates of the route through single NiCl2 alone, and neither the vapour's rate nor a ceiling on it: at 300 °C it's mostly oligomers, which may decompose far faster by themselves."], "log10 of the calculated channels' forward rate per second at 200, 300 and 400 °C": {"ωB97M-V": [-29.8, -21.9, -16.8], "PBE0-D3(BJ)": [-31.4, -23.2, -17.9], "r²SCAN-D4": [-35.1, -26.2, -20.6], "ωB97M(2)": [-28.6, -20.9, -16.0], "CCSD(T)": [-32.5, -24.1, -18.7]}, "notes_on_the_results": {"doubts": ["The splitting of Ni2Cl4 isn't counted as decomposition. In ωB97M-V, under 0.1% of the formula units in 10 Pa are single NiCl2 at 100 °C, and 96.7% at 400 °C. The total lacks their reactions with each other, and the oligomers' own channels."]}}, "Al(CH3)2Cl": {"fastest_at_400_°C": "Al(CH3)2Cl → Al(CH3)Cl + CH3", "doubts": ["Some of these results are doubtful; see the notes after them."], "log10 of a ceiling on the calculated channels' forward rate per second at 200, 300 and 400 °C": {"ωB97M-V": [-21.8, -14.8, -9.9], "PBE0-D3(BJ)": [-19.4, -12.7, -8.2], "r²SCAN-D4": [-18.0, -11.5, -7.2], "ωB97M(2)": [-21.3, -14.4], "CCSD(T)": [-20.6, -13.8, -9.1]}, "notes_on_the_results": {"doubts": ["The splitting of Al2(CH3)4Cl2 isn't counted as decomposition. In ωB97M-V, 0.942% of the formula units in 10 Pa are single Al(CH3)2Cl at 100 °C, and 100% at 400 °C. The total lacks their reactions with each other, and the oligomers' own channels."]}}, "H2": {"fastest_at_400_°C": "H2 → 2 H", "log10 of a ceiling on the calculated channels' forward rate per second at 200, 300 and 400 °C": {"ωB97M-V": [-39.8, -31.6, -25.8], "PBE0-D3(BJ)": [-38.0, -30.1, -24.5], "r²SCAN-D4": [-39.4, -31.3, -25.6], "ωB97M(2)": [-39.8, -31.6, -25.8], "CCSD(T)": [-40.2, -31.9, -26.1]}}}}, "simulated_growth": {"about": "Simulated every 25 °C. Growth is the metal's atoms a nm² in the last cycle, and counts from 0.15. It's unlimited, as in chemical vapour deposition, if it's over 30 or if a dose of the precursor by itself still deposits over a quarter as much after 200 to 1,900 s of it, on the shared steps, which lack any traps or routes that this cycle's add. That deposit may then still be changing, by tenfold or more. What one reactant deposits otherwise is named at about that share, and etching is a net loss of the metal. Such rates assume an endless supply of gas. Self-limited growth needn't be saturated, since the cycle may clear the residues that stop a reactant by itself. A window is where growth is self-limited, the metal's share of the deposit is within 9 at.% of the film's, the precursor doesn't go on depositing with its residues, and no foreign solid is named. One is named only if it's favoured at the end of every dose (in unlimited growth, of the precursor's), among the elements and the incomplete set of compounds, nearly all binary, that were calculated. The face also has to hold over one atom a nm² of each of its foreign elements, even if only in whole ligands, so a solid may be favoured within a window too. Of several, the one that gains most for each of its atoms is named, though another may be more stable. Where the cycles swing, and no solid passes that test in all of them, one that passes it in over half of them is named. All four functionals put every checked deposition from a halide, a carbonyl or RuO4 too far uphill, by about half of its enthalpy's mean size, so a lack of growth, or etching, may be false even where they agree.", "doubt": "For this halide the functionals may err downhill. rev-vdW-DF2's enthalpy of NiCl2(g) → Ni(s) + Cl2(g) at 25 °C is 0.29 eV, 63% under CCSD(T)'s 0.78 (which uses the metal's measured sublimation), and optB88-vdW's is near it. So their growth, above all by the precursor alone, may be false or begin too cold. Any metal from the precursor by itself grows at this compound face's rates, though it would soon cover the face, so such growth may be false. In rev-vdW-DF2 NiCl2's dose is over 10,000 times its vapour pressure at 50 to 275 °C, so it would probably just condense there. The model doesn't let it, so any growth there may be false. In rev-vdW-DF2 at 300 to 400 °C a dose converts or removes nearly all of the main solid in the one layer within reach, so with a deeper reach it might go on.", "rev-vdW-DF2": {"outcomes": {"50 °C": "no growth of Ni2Al3, with solid AlCl3 favoured", "75 °C": "no growth of Ni2Al3", "100 to 125 °C": "no growth of Ni2Al3, with solid C favoured", "150 to 275 °C": "self-limited growth, off the film's composition, with solid C favoured", "300 °C": "self-limited growth, with solid C favoured; a dose converts or removes nearly all of the main solid within reach, so the amounts may depend on that assumed depth", "325 to 550 °C": "unlimited growth, with solid C favoured; a dose converts or removes nearly all of the main solid within reach, so the amounts may depend on that assumed depth", "575 °C": "the equations couldn't be integrated", "600 to 650 °C": "unlimited growth, with solid C favoured; a dose converts or removes nearly all of the main solid within reach, so the amounts may depend on that assumed depth"}, "°C": [100, 150, 200, 250, 300, 350, 400], "Ni in a cycle": [0, 3.2, 4.0, 4.3, 7.2, 18, 34], "Al in a cycle": [0, 0, 0.2, 7.5, 22, 52], "Ni from the precursor alone": [0, 0.0065, 0.22, 0.39, 0.94, 7.4, 15], "at_125_°C_where_the_cycles_give_no_growth": {"left_on_each_nm2": {"Ni*": 5.7, "NiCl2*": 5.1, "Al(CH3)2Cl2*": 2.6, "H*": 0.43}, "most_limiting_step": "NiCl2* → NiCl* + Cl*, in the dose and purge of Al(CH3)2Cl. Its barrier on the bare face is 0.12 eV. Made ten times faster both ways, it raises the growth a few cycles later from 0.035 to 3.2, the most of 11 tried that pile up no residue. Over the last 20 of 200 more cycles the mean growth is 3.2 with that haste, and 0.0046 without."}}, "r²SCAN+rVV10": {"outcomes": {"50 °C": "no growth of Ni2Al3, with solid AlCl3 favoured", "75 to 100 °C": "no growth of Ni2Al3", "125 °C": "no growth of Ni2Al3, with solid C favoured", "150 to 225 °C": "self-limited growth, off the film's composition, with solid C favoured", "250 °C": "self-limited growth, with solid C favoured", "275 to 325 °C": "self-limited growth, with solid C favoured; a dose converts or removes nearly all of the main solid within reach, so the amounts may depend on that assumed depth", "350 °C": "growth, with solid C favoured; a dose converts or removes nearly all of the main solid within reach, so the amounts may depend on that assumed depth; the co-reactant by itself, from the clean face, goes on depositing its own metal", "375 °C": "growth, off the film's composition, with solid C favoured; a dose converts or removes nearly all of the main solid within reach, so the amounts may depend on that assumed depth; the co-reactant by itself, from the clean face, goes on depositing its own metal", "400 °C": "the cycles deposit an excess of the co-reactant's metal, off the film's composition, with solid C favoured; a dose converts or removes nearly all of the main solid within reach, so the amounts may depend on that assumed depth; the co-reactant by itself, from the clean face, goes on depositing its own metal", "425 to 650 °C": "unlimited growth, off the film's composition, with solid C favoured; a dose converts or removes nearly all of the main solid within reach, so the amounts may depend on that assumed depth; the co-reactant by itself, from the clean face, goes on depositing its own metal"}, "°C": [100, 150, 200, 250, 300, 350, 400], "Ni in a cycle": [0, 1.5, 2.0, 2.9, 7.4, 18, 27], "Al in a cycle": [0, 0, 0.4, 3.2, 11, 32, 100], "Ni from the precursor alone": [0, 0, -0.029, -0.013, 0.01, 0, 0], "atoms from Al(CH3)2Cl alone, in one dose after a long exposure of the clean face": [0, 0, 0, 0.037, 10, 62], "at_125_°C_where_the_cycles_give_no_growth": {"left_on_each_nm2": {"NiCl2*": 5.0, "Al(CH3)2Cl2*": 2.2, "H*": 1.2, "Al(CH3)Cl2*": 0.72}, "most_limiting_step": "None was confirmed. Making NiCl2* → NiCl* + Cl* ten times faster both ways raises the growth a few cycles later from 0.012 to 0.043, the most of 7 tried that pile up no residue, but that gain fades. Over the last 20 of 200 more cycles the mean growth is 0.0071 with that haste, and 0.012 without. No other step was followed so long."}}, "optB88-vdW": {"outcomes": {"50 °C": "no growth of Ni2Al3, with solid AlCl3 favoured", "75 °C": "no growth of Ni2Al3", "100 to 125 °C": "no growth of Ni2Al3, with solid C favoured", "150 to 250 °C": "self-limited growth, off the film's composition, with solid C favoured", "275 °C": "self-limited growth, off the film's composition, with solid C favoured; a dose converts or removes nearly all of the main solid within reach, so the amounts may depend on that assumed depth", "300 to 450 °C": "self-limited growth, with solid C favoured; a dose converts or removes nearly all of the main solid within reach, so the amounts may depend on that assumed depth", "475 to 650 °C": "unlimited growth, with solid C favoured; a dose converts or removes nearly all of the main solid within reach, so the amounts may depend on that assumed depth"}, "°C": [100, 150, 200, 250, 300, 350, 400], "Ni in a cycle": [0, 3.4, 3.4, 4.7, 11, 14, 21], "Al in a cycle": [0, 0, 0.029, 3.0, 11, 21, 32], "Ni from the precursor alone": [0, -0.028, 0.057, 0.1, 0.33, 2.3], "still_changing_in_the_last_cycle": "125 °C", "at_125_°C_where_the_cycles_give_no_growth": {"left_on_each_nm2": {"Ni*": 7.4, "NiCl2*": 5.1, "Al(CH3)2Cl2*": 2.3, "H*": 1.0}, "most_limiting_step": "NiCl2* → NiCl2(g), in the dose and purge of Al(CH3)2Cl. Its barrier on the bare face is 5.55 eV. Made ten times faster both ways, it raises the growth a few cycles later from 0.021 to 0.12, the most of 8 tried that pile up no residue. Over the last 20 of 200 more cycles the mean growth is 0.21 with that haste, and 0.011 without."}}, "RPBE": {"outcomes": {"50 to 100 °C": "no growth of Ni2Al3", "125 to 175 °C": "self-limited growth, off the film's composition", "200 to 225 °C": "self-limited growth, off the film's composition, with solid C favoured", "250 °C": "self-limited growth, off the film's composition, with solid C favoured; a dose converts or removes nearly all of the main solid within reach, so the amounts may depend on that assumed depth", "275 to 650 °C": "self-limited growth, with solid C favoured; a dose converts or removes nearly all of the main solid within reach, so the amounts may depend on that assumed depth"}, "°C": [100, 150, 200, 250, 300, 350, 400], "Ni in a cycle": [0.017, 1.3, 10, 13, 18, 19], "Al in a cycle": [0, 0, 0.82, 10, 17, 29, 31], "Ni from the precursor alone": [-0.011, 0, 0, 0, 0, 0, 0], "still_changing_in_the_last_cycle": "100 °C", "at_100_°C_where_the_cycles_give_no_growth": {"left_on_each_nm2": {"Ni*": 11, "NiCl2*": 4.6, "AlCl3*": 2.5}, "most_limiting_step": "NiCl2* → NiCl* + Cl*, in the dose and purge of Al(CH3)2Cl. Its barrier on the bare face is 0.12 eV. Made ten times faster both ways, it raises the growth a few cycles later from 0.0081 to 1.4, the most of 8 tried that pile up no residue. Over the last 20 of 200 more cycles the mean growth is 1.4 with that haste, and 0.1 without."}}, "rev-vdW-DF2, if every adsorbate crowds every other": {"50 °C": "no growth of Ni2Al3, with solid AlCl3 favoured", "75 to 175 °C": "no growth of Ni2Al3", "200 to 300 °C": "unlimited growth, off the film's composition, with solid NiCl2 favoured", "325 to 525 °C": "unlimited growth, off the film's composition", "550 °C": "unlimited growth, off the film's composition; a dose converts or removes nearly all of the main solid within reach, so the amounts may depend on that assumed depth", "575 to 650 °C": "unlimited growth, off the film's composition, with solid C favoured; a dose converts or removes nearly all of the main solid within reach, so the amounts may depend on that assumed depth"}, "rev-vdW-DF2, if a metal atom can join or leave the film with one halogen, as at a kink": {"50 °C": "no growth of Ni2Al3, with solid AlCl3 favoured", "75 °C": "no growth of Ni2Al3", "100 °C": "no growth of Ni2Al3, with solid C favoured", "125 to 250 °C": "self-limited growth, off the film's composition, with solid C favoured", "275 °C": "unlimited growth, off the film's composition, with solid C favoured", "300 °C": "unlimited growth, off the film's composition, with solid C favoured; a dose converts or removes nearly all of the main solid within reach, so the amounts may depend on that assumed depth", "325 to 550 °C": "unlimited growth, with solid C favoured; a dose converts or removes nearly all of the main solid within reach, so the amounts may depend on that assumed depth", "575 °C": "the equations couldn't be integrated", "600 to 650 °C": "unlimited growth, with solid C favoured; a dose converts or removes nearly all of the main solid within reach, so the amounts may depend on that assumed depth"}}, "one_simulated_cycle": {"about": "Cycle 62 of rev-vdW-DF2's simulation at 225 °C, on each nm². Only the largest amounts are given.", "doses": [{"dose": "NiCl2", "gases_given_off_less_taken_up": {"C2H4(g)": 4.0, "[NiCl2]2(g)": -1.8, "NiCl2(g)": -0.45, "CH3(g)": 0.053, "H2(g)": 0.0084}, "left_after_its_purge": {"Ni*": 12, "NiCl2*": 3.5, "Al(CH3)Cl2*": 2.6, "CH*": 1.1, "Cl*": 1.0, "Al(CH3)2Cl2*": 0.22}, "change_in_solids": {"Ni(s)": 0.51}}, {"dose": "Al(CH3)2Cl", "gases_given_off_less_taken_up": {"Al(CH3)2Cl(g)": -6100, "Al(CH3)Cl2(g)": 3400, "Al(CH3)3(g)": 3300, "[Al(CH3)2Cl]2(g)": -310, "H2(g)": 4.1, "CH3(g)": 2.3, "CH4(g)": 0.24}, "left_after_its_purge": {"Ni*": 12, "CH2*": 7.4, "Al(CH3)Cl2*": 2.3, "CH*": 1.6, "Al(CH3)2Cl2*": 0.68, "AlCl3*": 0.08}, "change_in_solids": {"Ni3Al(s)": 0.97, "Ni(s)": 0.55}}, {"dose": "H2", "gases_given_off_less_taken_up": {"H2(g)": -0.33, "CH3(g)": 0.27, "CH4(g)": 0.13, "Al(CH3)2Cl(g)": 0.073}, "left_after_its_purge": {"Ni*": 12, "CH2*": 7.9, "Al(CH3)Cl2*": 2.5, "CH*": 1.1, "Al(CH3)2Cl2*": 0.28, "AlCl3*": 0.16}, "change_in_solids": {}}]}, "simulated_window_up_to_400_°C": {"rev-vdW-DF2": "none", "r²SCAN+rVV10": "none", "optB88-vdW": "none", "RPBE": "none", "agreement": "No functional has one.", "rev-vdW-DF2, if every adsorbate crowds every other": "none", "rev-vdW-DF2, if a metal atom can join or leave the film with one halogen, as at a kink": "none", "self-limited growth, without the window's other conditions": {"rev-vdW-DF2": "150 to 300 °C", "r²SCAN+rVV10": "150 to 325 °C", "optB88-vdW": "150 to 400 °C", "RPBE": "125 to 400 °C"}}}